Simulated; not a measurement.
{"formula": "Cs3Tl2MgBr9", "space_group": "P-3m1", "property": "relaxed structure and formation energy", "method": {"name": "r²SCAN+rVV10", "program": "our DFT code"}, "notes": ["A learned potential took the relaxation's first steps, and DFT finished it. No distortion of lower symmetry was looked for, except any that an order of spins or orbitals brings, so the crystal may be unstable against one.", "The values with spin–orbit coupling rest on a further run, with no atom moved. All the others leave it out. In our tests on six compounds, our DFT code and VASP differed by 0.01 eV per atom on average in the coupling's effect on the formation energy.", "The hull is built from a list of measured and predicted phases of these elements, in the same method. Most of those were relaxed by a learned potential and then loosely by DFT, which in a few left the potential's cell as it was.", "Without spin–orbit coupling, which lowers free atoms of Tl, Pb, Bi and Po, the cohesive energy is too high.", "A label such as Cs1 counts that element's sites, in the structure's order.", "The formation energy is relative to bcc Cs, hcp Tl, hcp Mg and solid Br₂.", "Our list of phases has no other structure of this formula, so none was compared."], "caution": "Some of these results are doubtful; see the notes after them.", "values": {"formation_energy_eV_per_atom": -1.459, "energy_above_hull_meV_per_atom": 45, "cohesive_energy_eV_per_atom": 2.94, "band_gap_eV": 0.0, "states_at_fermi_level_per_eV_per_atom": 0.04, "unenhanced_sommerfeld_coefficient_mJ_per_K2_per_mol_of_atoms": 0.09, "density_g_per_cm3": 4.86, "volume_Å3_per_atom": 35.3, "magnetic_order": "none", "formation_energy_with_spin_orbit_eV_per_atom": -1.443, "band_gap_with_spin_orbit_eV": 0.0, "states_at_fermi_level_with_spin_orbit_per_eV_per_atom": 0.04, "dimensions_of_bonding": 3, "is_polar": false, "nearest_neighbours_Å": {"Mg–Br": 2.66, "Tl–Br": 2.83, "Cs–Br": 3.9}, "neighbours": {"Cs1": "12 Br (6 at 3.97 and 6 at 3.99 Å) [CsBr₁₂ cuboctahedron]", "Cs2": "12 Br (3 at 3.90, 6 at 3.97 and 3 at 4.02 Å) [CsBr₁₂ cuboctahedron]", "Tl": "6 Br (3 at 2.83 and 3 at 2.92 Å) [TlBr₆ octahedron]", "Mg": "6 Br at 2.66 Å [MgBr₆ octahedron]", "Br1": "2 Tl at 2.83 Å (180° apart) and 4 Cs (2 at 3.97 and 2 at 4.02 Å)", "Br2": "1 Mg at 2.66 Å, 1 Tl at 2.92 Å and 4 Cs (1 at 3.90, 2 at 3.97 and 1 at 3.99 Å)"}, "lowest_mixture_of_other_formulas": [{"formula": "Cs11Tl6Br29", "space_group": "C2", "share_of_atoms": 0.511, "formation_energy_eV_per_atom": -1.36, "structure_is_by_analogy": true}, {"formula": "CsMgBr3", "space_group": "P6_3/mmc", "share_of_atoms": 0.333, "formation_energy_eV_per_atom": -1.908, "structure_is_from": "the Materials Project"}, {"formula": "TlBr", "space_group": "Pm-3m", "share_of_atoms": 0.133, "formation_energy_eV_per_atom": -0.954, "structure_is_from": "the Materials Project"}, {"formula": "CsBr", "space_group": "Pm-3m", "share_of_atoms": 0.022, "formation_energy_eV_per_atom": -2.06, "structure_is_from": "the Materials Project"}], "energy_above_that_mixture_meV_per_atom": 45}, "structure": {"cell": {"a": 7.931, "c": 9.722}, "sites": [["Cs", "1a", 0, 0, 0], ["Cs", "2d", "1/3", "2/3", 0.3399], ["Tl", "2d", "1/3", "2/3", 0.8288], ["Mg", "1b", 0, 0, 0.5], ["Br", "3e", 0.5, 0, 0], ["Br", "6i", 0.1589, 0.8411, 0.657]], "relaxed_in": "r²SCAN+rVV10", "before_relaxation": {"source": "a calculated one from the Alexandria database", "space_group": "P-3m1", "cell": {"a": 8.111, "c": 9.946}, "sites": [["Cs", "1a", 0, 0, 0], ["Cs", "2d", "1/3", "2/3", 0.343], ["Tl", "2d", "1/3", "2/3", 0.8292], ["Mg", "1b", 0, 0, 0.5], ["Br", "3e", 0.5, 0, 0], ["Br", "6i", 0.1586, 0.8414, 0.6559]]}}, "notes_on_the_results": {"notes": ["The states at the Fermi level are averaged over about 0.1 eV. Its bands overlap so little that this average may be what gives it most of them, so they and the Sommerfeld coefficient are only rough.", "Through its 6 Br, Tl shares corners with 3 Tl (Tl–Br–Tl 180°) and 3 Mg. Through its 6 Br, Mg shares corners with 6 Tl. That count leaves out Cs.", "No moments survive from a start with parallel spins.", "It has no gap, as the valence and conduction bands overlap, by at least 0.09 eV.", "With spin–orbit coupling it has no gap, as the valence and conduction bands overlap by at least 0.05 eV. Without it there is none, as they overlap by at least 0.09 eV. The two overlaps come from different k-points, so a change in them needn't all be the coupling's.", "Its bands, in r²SCAN+rVV10, touch or overlap only slightly, and that functional can close a real gap."], "on_the_method": {"known_error": "On compounds with a large volume per atom in our tests, it missed measured formation enthalpies by 0.06 eV per atom and volumes by 1.7% on average. Its competing phases and elements may have used any of our builds. Put on one zero, their energies agreed within 0.13 meV per atom in nine of ten, but about one magnetic run in fifty ended in another state."}}, "run_times": {"relaxation_and_ground_state": ["The learned potential PET-MAD, first guess at the structure, which DFT may not use (15 atoms): 13 s on 4 vCPUs (AMD EPYC).", "Our DFT code, r²SCAN+rVV10 single point, 3 runs (15 atoms): from 16 s (36 k-points, light settings) to 24 s (36 k-points, spin-polarised, light settings) on 4 vCPUs (Intel Xeon), summing to 60 s.", "Our DFT code, r²SCAN+rVV10 relaxation, 2 runs (15 atoms, 100 k-points): 9 s (2 steps) and 11 s (5 steps) on 16 vCPUs (Intel Xeon).", "Our DFT code, r²SCAN+rVV10 single point with band energies, 2 runs (15 atoms, 4×4×4 k-mesh): 4 s (bands at 8 k-points) and 23 s (bands at 39 k-points) on 16 vCPUs.", "Our DFT code, r²SCAN+rVV10 single point with density of states (15 atoms, 36 k-points, 288-point k-mesh for the density of states): 16 s on 16 vCPUs (Intel Xeon).", "Our DFT code, r²SCAN+rVV10+SOC single point with density of states (15 atoms, 36 k-points, 288-point k-mesh for the density of states): 3.7 min on 16 vCPUs (Intel Xeon).", "Our DFT code, r²SCAN+rVV10+SOC single point with band energies (15 atoms, 36 k-points, bands at 6 k-points): 15 s on 16 vCPUs (Intel Xeon).", "Together these used 85 vCPU-minutes."]}}